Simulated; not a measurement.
{"formula": "FeS2", "space_group": "Pa-3", "property": "refractive index and optical absorption", "method": {"name": "r²SCAN by independent particles, moved to HSE06's gap, without excitons, local fields, phonons or spin–orbit coupling", "program": "dft"}, "notes": ["The onsets share the error of HSE06's gap. In our tests on eight compounds of Cr, Fe, Co or Ni without moments, HSE06's gap was always wider than the measured one, by 0.5 to 2.3 eV, about as much as it lay above plain r²SCAN's.", "The remaining notes are on the crystal's structure and ground state.", "A real form can lie above another if it is made at high pressure or temperature. DFT can also misrank two forms, as r²SCAN puts rutile above anatase, and hcp Co above bcc."], "caution": "Some of these results are doubtful; see the notes after them.", "values": {"refractive_index_at_long_wavelengths": 3.44, "electronic_permittivity": 11.8, "refractive_index_at_589_nm": 3.78, "abbe_number": null, "onset_of_direct_absorption_at_1_per_μm_eV": 2.88, "onset_above_band_gap_eV": 0.65, "onset_of_direct_absorption_at_10_per_μm_eV": 3.14, "direct_absorption_at_589_nm_per_μm": 0, "efficiency_of_an_ideal_solar_cell_0.5_μm_thick_by_direct_absorption_percent": 8.0}, "measured": ["Measured: electronic permittivity 21.32 (infrared reflectivity oscillator fit).", "Measured: electronic permittivity 19.8 (298 K).", "Measured: refractive index 3.07.", "Measured: refractive index 2.5 (pyrite type, at 496 nm)."], "structure": {"cell": {"a": 5.403}, "sites": [["Fe", "4a", 0, 0, 0], ["S", "8c", 0.385, 0.385, 0.385]], "relaxed_in": "r²SCAN", "starting_structure": "a measured one from the Crystallography Open Database"}, "ground_state": {"method": "r²SCAN", "program": "dft", "energy_above_hull_meV_per_atom": 11, "magnetic_order": "none"}, "notes_on_the_results": {"notes": ["The shift to HSE06's gap, of 1.24 eV, is probably set by d or f levels. It would then be false for the other transitions, and this spectrum far from the real one.", "Every transition is moved up by 1.24 eV, which makes the least direct gap 2.23 eV, as in HSE06. That is also its band gap.", "The transition across r²SCAN's least direct gap, at Γ, is forbidden or nearly so: its Kane energy 2|p|²/m is under 0.01 eV. The first transition at that point whose mean Kane energy is 1 eV or more lies 0.84 eV higher.", "Direct absorption that is under 1 per μm, but can still matter in a thick piece, begins at the least direct gap of 2.23 eV.", "Up to 9 eV, the mean ε₂, smoothed, has a peak of 23 at 4.0 eV.", "The index rises by 0.3425 from 656 to 486 nm, for an Abbe number of 8.1, which doesn't count, since the crystal absorbs at or near those wavelengths.", "Sunlight (AM1.5G) offers 10.1 mA/cm² above the band gap of 2.23 eV, of which a film 500 nm thick on a mirror, with no reflection at its front, absorbs 4.5. With only the radiative loss of a perfect absorber with that gap, a film's efficiency would be 8.0%. That is as uncertain as the absorption near the edge.", "The shift exceeds the gap that it corrects, so the strength of the absorption near the edge is uncertain.", "If this gap lies between the filled and the empty d levels of Fe, HSE06 may overstate it, since in pyrite it sets such levels over 1 eV farther apart than GW does (Zhang and Jiang, 2021, Front. Chem. 9, 747972). The onsets would then be too high, and the index too low.", "The remaining notes are on the crystal's structure and ground state.", "The crystal lies 11 meV per atom above another structure of this formula, a measured one (COD 9013067) in space group Pnnm.", "At its size, the gap in r²SCAN is typically 20 to 40% too narrow, by our tests, and can be under half the real one."], "on_the_method": {"known_error": "In our test on pyrite, in which so large a shift was set by d levels, this method put the edge of absorption over 1 eV too high."}}, "run_times": {"this_property": ["HSE06 single point with band energies (12 atoms, 5×5×5 k-mesh, bands at 1 k-point): 20 s on 16 vCPUs (AMD EPYC).", "r²SCAN single point with independent-particle optics, 2 runs (12 atoms, 250 k-points): 12 s (1 k-point for the optics, 36 empty bands) and 2.1 min (56 empty bands) on 4 vCPUs.", "Together these used 15 vCPU-minutes."]}}